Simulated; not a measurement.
{"stack_from_the_bottom_up": "Rh(111) | 3 atomic planes of N-terminated TiN(111) | Rh(111)", "subject": "The electrical resistance and the adhesion of a thin crystalline layer between two conductors, as at the floor of a via in a chip's wiring.", "series": ["Conductors on both sides of 3 atomic planes of N-terminated TiN(111) (what changes is the conductor, and with it the match of the lattices)", "Rh(111) | 3 atomic planes of N-terminated TiN(111) | another conductor (what changes is that conductor, and with it the match of the lattices)", "Films of N-terminated TiN(111) between two crystals of Rh(111) (what changes is the film's thickness)"], "method": {"structure": "Plane-wave PAW r²SCAN in our DFT code, at 0 K, with a smooth cutoff centred on 510 eV and no spin–orbit coupling. The slab has 111 atoms and 56 Å², with vacuum beyond it and a dipole correction. Its crystals share one plane lattice, at which each bulk was relaxed along the normal. Each lead's outer planes keep that bulk's spacing, and the upper ones move as one block. The rest was relaxed with 16 k-points in the plane and 0.2 eV of Gaussian smearing, without spin.", "search": "The learned potentials PET-MAD-XS and PET-MAD proposed forms, in 450 relaxations and short anneals. Those varied each crystal's translation and twin, and the number of each lead's atoms at its face (by whole formula units), which come from or go to its bulk. 2 of 2 independent searches ended within 0.01 J/m² of PET-MAD's lowest. r²SCAN relaxed 4 forms, and the lowest that kept both leads' crystals whole is given, whose start PET-MAD had put 0.02 J/m² over its own. The faces, their terminations and orientation, and the repeat were chosen, and not searched. The interfaces were kept sharp, so mixing and reaction weren't tried.", "resistance": "Landauer transmission at zero bias between two semi-infinite perfect crystals, from plane-wave PAW DFT in our DFT code, in r²SCAN, PBEsol and LAK (the meta-GGA of Lebeda, Aschebrock and Kümmel), all on one structure. The junction's potential comes from a slab of 201 atoms, with about 15 Å or more of each crystal, k-points that span 38 Å or more, a Gaussian smearing of 0.1 eV and no search for lower electronic states. Each crystal's potential comes from a bulk run of its own. The plane waves fade out smoothly around 510 eV in r²SCAN, 480 eV in PBEsol and 570 eV in LAK. The conductance per area, G, is averaged over the electrons' energies at 300 K, with the atoms at rest, and is summed over 100 inequivalent k-points in r²SCAN, on a fixed mesh of 14×14. With G₁ and G₂ the perfect crystals' ballistic conductances, the specific resistance is 1/G − (1/G₁ + 1/G₂)/2, a formula that takes the arriving electrons' directions to be randomised. 1 fΩ m² is 10⁻¹⁵ Ω m².", "adhesion": "The work of adhesion parts two materials. A bare lead is left with a perfect, pure face, for which any atoms come from or go to its bulk, and a film stays on its other side. Each half keeps the stack's plane lattice, and was shaken and relaxed by r²SCAN, with no search for reconstructions. The energies are single points with 28 k-points and 0.15 eV of smearing, extrapolated to none, each with a search for lower electronic states, which tries other magnetic orders in r²SCAN only. PBEsol and RPBE use r²SCAN's structures, scaled evenly to their own mean volume of the two leads."}, "checks_and_errors": {"resistance": "This method missed its lab check. On sharp joins of 27 pairs of elemental metals, the main method differed from the resistances measured in cold, mostly sputtered multilayers by a factor of 1.8 on average, with 16 too high, and several off by over threefold. A magnet counted by a quarter of the sum of its two spins' resistances. Without the 4 pairs that mix most in those samples the mean factor was 1.6. Where two pairs' measurements differ by over 75%, it ordered them rightly 83% of the time. Through a layer of h-BN it was many orders of magnitude under the one measurement, whose transferred sheet may not have been in clean contact. We found no usable measurement for a conducting liner, a residue or a compound's join. As a second code, SIESTA with TBtrans repeated 88 of our smaller junctions in PBEsol, on the same structures and by the same formula. Of those, 53 had a liner or residue, and 81 were drawn at random. It gave no result on 2 more. It hadn't finished 2 more. Our DFT code's whole resistance differed from SIESTA's by a median 1.9%, and by at most 17%.", "adhesion": "Works of adhesion missed our lab check, on 12 similar pairs, nearly all with Cu. Clean cells at 0 K differed from the measurements, most of which were made hot, by 99% of their size on average (10 too high).", "our_tests_of_these_stacks": "In 12 stacks, longer leads with refined k-points moved the resistance by under 4%, but by 9% through graphene. In eight, denser k-points moved the work by under 1%. Relaxing 4 Å more of each lead moved the work by up to 3%, and the resistance by up to 4% in six joins and by 5, 9 and 21% through three crystalline films. In 11 such stacks drawn at random, a search of twice the effort from another seed found a form over 0.01 J/m² lower once, by 0.08 J/m². The match matters more: Mo(001) | TiN(001) | Mo(001) had about three times the resistance and twice the adhesion with Mo[100] along TiN[110], atom for atom, as with their cube axes aligned, at 8:9 cells.", "limits": "The film has no vacancies or grain boundaries, and its atoms are at rest, so it lacks a real film's own resistivity, and its resistance needn't rise with its thickness. A real liner is often amorphous, off its formula or oxidised. A small repeat has no widely spaced misfit dislocations, and fixes the crystals' orientation and strain."}, "layers_in_r²SCAN": {"lower Rh": {"crystal": "fcc", "surface_cells": 9, "principal_strains_in_the_plane_percent": [-0.6, -0.6], "strain_along_the_normal_percent": 0.3}, "TiN": {"crystal": "rock salt", "surface_cells": 7, "principal_strains_in_the_plane_percent": [1.2, 1.2], "height_from_its_lowest_atom_to_its_highest_A": 2.98, "mean_and_largest_distance_of_an_atom_from_its_crystal's_site_A": [0.21, 0.3], "least_angle_between_its_closest_rows_of_metal_atoms_and_those_of_the_crystal_below_deg": 19}, "upper Rh": {"crystal": "fcc", "surface_cells": 9, "principal_strains_in_the_plane_percent": [-0.6, -0.6], "strain_along_the_normal_percent": 0.3, "least_angle_between_its_closest_rows_of_metal_atoms_and_those_of_the_crystal_below_deg": 19, "orientation": "the lower lead's"}, "atoms_added_to_the_lower_and_the_upper_lead's_perfect_face": [0, 0]}, "resistance": {"by_method": {"r²SCAN": {"specific_resistance_fOhm_m2": 2.71, "conductance_per_fOhm_m2": 0.316, "perfect_crystal's_ballistic_conductance_per_fOhm_m2": 2.19, "percent_of_channels_reflected": 85.6, "change_in_the_resistance_on_every_other_k_point_percent": 1.0}, "PBEsol": {"specific_resistance_fOhm_m2": 2.21, "conductance_per_fOhm_m2": 0.3746, "perfect_crystal's_ballistic_conductance_per_fOhm_m2": 2.18, "percent_of_channels_reflected": 82.8, "change_in_the_resistance_on_every_other_k_point_percent": 3.0}, "LAK": {"specific_resistance_fOhm_m2": 3.13, "conductance_per_fOhm_m2": 0.2792, "perfect_crystal's_ballistic_conductance_per_fOhm_m2": 2.24, "percent_of_channels_reflected": 87.5, "change_in_the_resistance_on_every_other_k_point_percent": -0.9}}, "range_across_methods_as_percent_of_their_mean": 34.4, "what_it_adds_to_a_via_of_10_by_10_nm_in_r²SCAN_ohm": 27.1}, "adhesion": {"lower Rh | TiN": {"work_of_adhesion_J_m2": {"r²SCAN": 2.73, "PBEsol": 3.05, "RPBE": 1.75}, "work_functions_of_the_parted_faces_in_r²SCAN_eV": {"lower half": 5.16, "upper half": 6.36}}, "TiN | upper Rh": {"work_of_adhesion_J_m2": {"r²SCAN": 2.79, "PBEsol": 3.08, "RPBE": 1.83}, "work_functions_of_the_parted_faces_in_r²SCAN_eV": {"lower half": 6.67, "upper half": 5.16}}}, "other_low_forms": [{"upper_lead's_orientation": "turned by 180° about the normal from the given form's", "r²SCAN_energy_over_the_given_form_J_m2": 0.015, "r²SCAN_specific_resistance_fOhm_m2": 2.83}], "with_copper_for_comparison": {"Cu(111) | 3 atomic planes of N-terminated TiN(111) | Cu(111)": {"specific_resistance_fOhm_m2": {"r²SCAN": 2.14, "PBEsol": 1.83, "LAK": 2.37}, "work_of_adhesion_J_m2": {"r²SCAN": 3.61, "PBEsol": 3.61, "RPBE": 2.35}}}, "bonds_and_charges_in_r²SCAN": {"lower Rh | TiN": {"spacing_of_the_two_first_layers_A": 1.7, "their_ranges_of_heights_A": [0.22, 0.55], "pairs_of_the_two_materials": {"Rh-N": {"shortest_A": 1.96, "within_2.56_A": {"per_nm2": 21.6, "mean_A": 2.04}}, "Rh-Ti": {"shortest_A": 2.8, "within_3.44_A": {"per_nm2": 27.0, "mean_A": 3.18}}}, "atoms_at_the_interface": {"lower Rh": {"Rh": {"atoms": 9, "mean_bader_charge_e": 0.26, "mean_hirshfeld_moment_muB": -0.01}}, "TiN": {"N": {"atoms": 7, "mean_bader_charge_e": -1.3, "mean_hirshfeld_moment_muB": 0.0}}}}, "TiN | upper Rh": {"spacing_of_the_two_first_layers_A": 1.71, "their_ranges_of_heights_A": [0.56, 0.19], "pairs_of_the_two_materials": {"N-Rh": {"shortest_A": 1.99, "within_2.56_A": {"per_nm2": 21.6, "mean_A": 2.04}}, "Ti-Rh": {"shortest_A": 2.98, "within_3.44_A": {"per_nm2": 27.0, "mean_A": 3.11}}}, "atoms_at_the_interface": {"TiN": {"N": {"atoms": 7, "mean_bader_charge_e": -1.33, "mean_hirshfeld_moment_muB": 0.0}}, "upper Rh": {"Rh": {"atoms": 9, "mean_bader_charge_e": 0.25, "mean_hirshfeld_moment_muB": -0.01}}}}, "the leads' deeper relaxed planes": {"lower Rh": {"Rh": {"atoms": 18, "mean_bader_charge_e": 0.0, "mean_hirshfeld_moment_muB": -0.06}}, "upper Rh": {"Rh": {"atoms": 18, "mean_bader_charge_e": 0.0, "mean_hirshfeld_moment_muB": -0.05}}}, "net_bader_charge_e_per_nm2": {"lower Rh": 4.1, "TiN": -8.1, "upper Rh": 4.0}}, "notes": ["r²SCAN found moments of up to 0.4 μB in the stack, 0.4 μB in the lower half of cut 1, 0.4 μB in the upper half of cut 1, 0.4 μB in the lower half of cut 2 and 0.4 μB in the upper half of cut 2, counting the slab's far faces. The other methods' single points lost them, so those moments may be an artefact of r²SCAN."], "structure": {"about": "The relaxed slab. Its first 18 atoms and its next 18 are perfect crystal, which the lower and the upper lead continue.", "cell_A": [[8.0143, 0.0, 0.0], [-4.0072, 6.9406, 0.0], [0.0, 0.0, 37.0]], "atoms_A": [["Rh", 2.671, 3.085, 8.702], ["Rh", 1.336, 5.398, 8.702], ["Rh", 4.007, 0.771, 8.702], ["Rh", 5.343, 3.085, 8.702], ["Rh", 4.007, 5.398, 8.702], ["Rh", 6.679, 0.771, 8.702], ["Rh", 0.0, 3.085, 8.702], ["Rh", -1.336, 5.398, 8.702], ["Rh", 1.336, 0.771, 8.702], ["Rh", 1.336, 3.856, 6.5], ["Rh", 0.0, 6.169, 6.5], ["Rh", 2.671, 1.542, 6.5], ["Rh", 4.007, 3.856, 6.5], ["Rh", 2.671, 6.169, 6.5], ["Rh", 5.343, 1.542, 6.5], ["Rh", -1.336, 3.856, 6.5], ["Rh", -2.671, 6.169, 6.5], ["Rh", 0.0, 1.542, 6.5], ["Rh", 1.335, 5.4, 27.584], ["Rh", 4.007, 0.773, 27.584], ["Rh", 2.671, 3.087, 27.584], ["Rh", 4.007, 5.4, 27.584], ["Rh", 6.678, 0.773, 27.584], ["Rh", 5.342, 3.087, 27.584], ["Rh", -1.336, 5.4, 27.584], ["Rh", 1.335, 0.773, 27.584], ["Rh", 0.0, 3.087, 27.584], ["Rh", 2.671, 4.629, 29.786], ["Rh", 5.342, 0.002, 29.786], ["Rh", 4.007, 2.316, 29.786], ["Rh", -2.672, 4.629, 29.786], ["Rh", 0.0, 0.002, 29.786], ["Rh", -1.336, 2.316, 29.786], ["Rh", 0.0, 4.629, 29.786], ["Rh", 2.671, 0.002, 29.786], ["Rh", 1.335, 2.316, 29.786], ["Rh", 6.682, 0.708, 15.466], ["Rh", 5.276, 3.037, 15.254], ["Rh", 4.084, 5.367, 15.255], ["Rh", 1.39, 0.81, 15.468], ["Rh", -0.057, 3.116, 15.469], ["Rh", -1.303, 5.363, 15.248], ["Rh", 3.957, 0.763, 15.248], ["Rh", 2.662, 3.168, 15.253], ["Rh", 1.354, 5.448, 15.247], ["Rh", 5.353, 1.52, 13.098], ["Rh", 4.007, 3.857, 13.062], ["Rh", 2.694, 6.167, 13.073], ["Rh", 0.001, 1.542, 13.164], ["Rh", -1.351, 3.839, 13.076], ["Rh", -2.656, 6.191, 13.099], ["Rh", 2.664, 1.566, 13.074], ["Rh", 1.31, 3.86, 13.1], ["Rh", -0.001, 6.171, 13.036], ["Rh", 4.01, 2.307, 10.882], ["Rh", 2.665, 4.627, 10.882], ["Rh", 5.343, 0.006, 10.873], ["Rh", -1.324, 2.32, 10.882], ["Rh", -2.667, 4.632, 10.883], ["Rh", -0.011, 0.006, 10.882], ["Rh", 1.335, 2.301, 10.881], ["Rh", 0.006, 4.623, 10.871], ["Rh", 2.665, -0.004, 10.873], ["N", 4.461, 5.429, 17.191], ["N", -0.602, 4.517, 16.991], ["N", 2.423, 3.465, 17.191], ["N", 5.141, 2.682, 17.191], ["N", -0.002, 1.544, 16.646], ["N", 2.876, 0.581, 16.994], ["N", 1.734, 6.478, 16.992], ["Ti", 3.373, 6.742, 18.298], ["Ti", -1.864, 5.864, 17.948], ["Ti", 1.201, 4.711, 17.946], ["Ti", 4.008, 3.859, 18.445], ["Ti", -1.193, 2.967, 18.298], ["Ti", 1.83, 1.868, 18.3], ["Ti", 4.673, 1.001, 17.947], ["N", 2.742, 5.221, 19.328], ["N", -2.194, 4.273, 19.329], ["N", 0.583, 3.204, 19.071], ["N", 3.462, 2.083, 19.331], ["N", 6.287, 1.22, 19.072], ["N", 1.145, 0.212, 19.072], ["N", -0.001, 6.172, 19.63], ["Rh", 1.28, 0.729, 20.996], ["Rh", 0.066, 3.062, 20.994], ["Rh", -1.346, 5.379, 20.861], ["Rh", 3.993, 0.793, 20.86], ["Rh", 2.703, 3.034, 21.052], ["Rh", 1.359, 5.402, 20.859], ["Rh", 6.666, 0.842, 20.995], ["Rh", 5.374, 3.142, 21.051], ["Rh", 3.944, 5.398, 21.053], ["Rh", -1.333, 6.933, 23.18], ["Rh", 1.339, 2.302, 23.213], ["Rh", 0.005, 4.633, 23.179], ["Rh", 5.335, 0.002, 23.179], ["Rh", 4.025, 2.306, 23.207], ["Rh", 2.654, 4.616, 23.209], ["Rh", 8.002, 0.003, 23.214], ["Rh", -1.329, 2.322, 23.212], ["Rh", -2.674, 4.648, 23.209], ["Rh", 0.0, 6.172, 25.387], ["Rh", 2.667, 1.544, 25.415], ["Rh", 1.34, 3.871, 25.397], ["Rh", 2.672, 6.176, 25.415], ["Rh", 5.328, 1.542, 25.397], ["Rh", 4.007, 3.859, 25.436], ["Rh", -2.663, 6.162, 25.396], ["Rh", -0.001, 1.546, 25.404], ["Rh", -1.333, 3.855, 25.415]]}, "run_times": ["r²SCAN relaxation of a bulk crystal, in our DFT code, 2 runs (1 to 2 atoms): 5 to 6 s each on 8 vCPUs (AMD EPYC).", "r²SCAN relaxation of the bulk crystals on their common plane lattice, in our DFT code (2 atoms): 29 s on 8 vCPUs (AMD EPYC).", "search for the stack's forms with the learned potentials PET-MAD-XS and PET-MAD, 2 runs (111 atoms): 667 to 783 s each on 16 vCPUs (AMD EPYC, Intel Xeon).", "r²SCAN relaxation of the stack, in our DFT code, 4 runs (110 to 111 atoms): 23 to 28 s each on one H200.", "r²SCAN single point of a strained bulk crystal, in our DFT code (1 atoms): 20 s on 8 vCPUs (AMD EPYC).", "r²SCAN single point, in our DFT code, 4 runs (45 to 111 atoms): 46 to 170 s each on one H200.", "r²SCAN relaxation of one of the parted halves, in our DFT code, 2 runs (45 to 66 atoms): 136 to 494 s each on 16 vCPUs (Intel Xeon).", "r²SCAN single point, in our DFT code, 2 runs (45 to 66 atoms): 1,141 to 2,003 s each on 16 vCPUs (AMD EPYC).", "PBEsol relaxation of a bulk crystal, in our DFT code (1 atoms): 5 s on 8 vCPUs (AMD EPYC).", "PBEsol single point, in our DFT code, 2 runs (45 to 66 atoms): 254 to 313 s each on 16 vCPUs (AMD EPYC, Intel Xeon).", "RPBE relaxation of a bulk crystal, in our DFT code (1 atoms): 5 s on 8 vCPUs (AMD EPYC).", "RPBE single point, in our DFT code, 2 runs (45 to 66 atoms): 501 to 513 s each on 16 vCPUs (AMD EPYC, Intel Xeon).", "PBEsol single point, in our DFT code (111 atoms): 25 s on one H100.", "RPBE single point, in our DFT code, 3 runs (45 to 111 atoms): 17 to 44 s each on one H200.", "r²SCAN relaxation of one of the parted halves, in our DFT code, 2 runs (45 to 66 atoms): 10 to 20 s each on one H200.", "PBEsol single point, in our DFT code, 2 runs (45 to 66 atoms): 15 to 21 s each on one H200.", "r²SCAN transmission in our DFT code, 2 runs (201 atoms): 98 to 102 s each on one H200.", "PBEsol transmission in our DFT code (201 atoms): 98 s on one H200.", "LAK transmission in our DFT code (201 atoms): 115 s on one H200."]}